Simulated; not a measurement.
{"formula": "C9H12N2O6", "space_group": "P1", "property": "orbital make-up of the electronic states", "method": {"name": "r²SCAN+rVV10, with Löwdin's projections of the states", "program": "our DFT code", "known_error": "In our tests on 61 crystals, our DFT code and VASP agreed within 0.05 eV on a centre and 1 point on a share nine times in ten, but another choice of orbitals often changes a share by 10 to 60% of itself, and typically moves a centre by 0.1 eV, or by 0.3 for an early metal's d and 0.7 for a metal's p."}, "notes": ["Our DFT code projects the states on free atoms' orbitals, made orthogonal by Löwdin's method, and our own script averages over energy, so counts and shares are approximate.", "A shell's centre is the mean energy of the middle 80% of its filled states, over all its element's atoms, and its marks are the means around their 10% and 90% points. Its count includes its share of the bonds, so a formally empty shell has one too.", "Energies are from the valence-band top, and states are counted down to −12 eV. A shell may have gaps between its marks, so its centre is a mean and needn't be a level. Weight in a distant band can pull a mark far out, and the centre too.", "The shares of the highest filled and the lowest empty state are means over any states that are degenerate with them. Those within 0.3 eV can differ, since a flatter band nearby can outweigh that state.", "The rest of the states lies in shells that aren't named, such as most elements' outer s, or in no orbital, as between the atoms.", "The remaining notes are on the crystal's structure and ground state.", "In a crystal of molecules, the gap in r²SCAN+rVV10 was typically 35 to 45% narrower than by G₀W₀ in our tests."], "caution": "Some of these results are doubtful; see the notes after them.", "structure": {"cell": {"a": 5.014, "b": 6.853, "c": 14.604, "alpha": 82.75, "beta": 87.6, "gamma": 72.18}, "sites": [["C", "1a", 0, 0, 0], ["C", "1a", 0.0026, 0.7912, 0.1435], ["C", "1a", 0.2954, 0.7362, 0.1014], ["C", "1a", 0.2948, 0.1479, 0.5015], ["C", "1a", 0.3109, 0.0361, 0.3532], ["C", "1a", 0.3486, 0.3967, 0.6093], ["C", "1a", 0.3508, 0.8517, 0.427], ["C", "1a", 0.4202, 0.5083, 0.0971], ["C", "1a", 0.4095, 0.1838, 0.4035], ["C", "1a", 0.4546, 0.1981, 0.5746], ["C", "1a", 0.4861, 0.8604, 0.8039], ["C", "1a", 0.5706, 0.1069, 0.8979], ["C", "1a", 0.6404, 0.6951, 0.4265], ["C", "1a", 0.7018, 0.0658, 0.6071], ["C", "1a", 0.7704, 0.2983, 0.7065], ["C", "1a", 0.8223, 0.9511, 0.9314], ["C", "1a", 0.8766, 0.0124, 0.0979], ["C", "1a", 0.8922, 0.7656, 0.8986], ["H", "1a", 0.0393, 0.0081, 0.6952], ["H", "1a", -0.0056, 0.1095, 0.269], ["H", "1a", 0.0379, 0.1472, 0.9749], ["H", "1a", 0.082, 0.643, 0.919], ["H", "1a", 0.0748, 0.2438, 0.5036], ["H", "1a", 0.1167, 0.4212, 0.3472], ["H", "1a", 0.192, 0.775, 0.4211], ["H", "1a", 0.2367, 0.1581, 0.8093], ["H", "1a", 0.2721, 0.4491, 0.0649], ["H", "1a", 0.4288, 0.7942, 0.1416], ["H", "1a", 0.4348, 0.9947, 0.2911], ["H", "1a", 0.4609, 0.4292, 0.1677], ["H", "1a", 0.4535, 0.5719, 0.6995], ["H", "1a", 0.5527, 0.5226, 0.3414], ["H", "1a", 0.6378, 0.1397, 0.4047], ["H", "1a", 0.639, 0.4039, -0.0082], ["H", "1a", 0.6467, 0.0642, 0.0982], ["H", "1a", 0.6656, 0.5817, 0.4879], ["H", "1a", 0.7912, 0.5798, 0.8121], ["H", "1a", 0.7929, 0.9136, 0.5853], ["H", "1a", 0.8012, 0.7716, 0.4297], ["H", "1a", 0.8889, 0.6933, 0.1197], ["H", "1a", 0.9019, 0.2791, 0.1138], ["H", "1a", 0.8716, 0.7131, 0.2674], ["O", "1a", 0.0143, 0.7736, 0.2397], ["O", "1a", 0.0259, 0.1354, 0.3313], ["O", "1a", 0.1272, 0.5292, 0.5874], ["O", "1a", 0.2646, 0.842, 0.0096], ["O", "1a", 0.3141, 0.39, 0.3627], ["O", "1a", 0.3357, 0.8176, 0.7493], ["O", "1a", 0.3155, 0.9336, 0.515], ["O", "1a", 0.4817, 0.2839, 0.9207], ["O", "1a", 0.675, 0.4671, 0.0448], ["O", "1a", 0.6924, 0.5959, 0.3446], ["O", "1a", 0.9104, 0.3381, 0.7661], ["O", "1a", 0.9866, 0.1388, 0.1452], ["N", "1a", 0.4208, 0.0503, 0.8338], ["N", "1a", 0.5226, 0.4313, 0.6743], ["N", "1a", 0.7299, 0.7217, 0.8368], ["N", "1a", 0.8548, 0.1143, 0.671]], "relaxed_in": "r²SCAN+rVV10", "starting_structure": "a measured one from the Crystallography Open Database"}, "values": {"filled_shells": {"C 2p": {"electrons_per_atom": 2.4, "centre_eV": -5.71, "lower_mark_eV": -9.5, "upper_mark_eV": -1.6}, "H 1s": {"electrons_per_atom": 0.6, "centre_eV": -6.13, "lower_mark_eV": -10.1, "upper_mark_eV": -1.9}, "O 2p": {"electrons_per_atom": 4.7, "centre_eV": -3.79, "lower_mark_eV": -8.1, "upper_mark_eV": -0.9}, "N 2p": {"electrons_per_atom": 3.5, "centre_eV": -6.14, "lower_mark_eV": -10.8, "upper_mark_eV": -1.6}}, "shares_within_0.3_eV_of_the_valence_band_top_percent": {"O 2p": 52, "C 2p": 33, "H 1s": 7, "N 2p": 6, "the rest": 3}, "shares_within_0.3_eV_of_the_conduction_band_bottom_percent": {"C 2p": 67, "N 2p": 14, "O 2p": 13, "H 1s": 1, "the rest": 5}, "shares_of_the_highest_filled_state_percent": {"O 2p": 48, "C 2p": 36, "N 2p": 7, "H 1s": 7, "the rest": 2}, "shares_of_the_lowest_empty_state_percent": {"C 2p": 66, "N 2p": 15, "O 2p": 13, "the rest": 6}}, "ground_state": {"method": "r²SCAN+rVV10", "program": "our DFT code", "energy_above_hull_meV_per_atom": 202, "magnetic_order": "none"}, "notes_on_the_results": {"notes": ["What a shell has below the lowest energy that is counted, as in the 2s bands of N, O and F, is left out, so its count can be short. That limit may run through a band here, so the marks and centres of H 1s and N 2p may depend on it.", "The remaining notes are on the crystal's structure and ground state.", "Its volume ends 5% smaller than in the measured structure from which it began. The calculation leaves out thermal and zero-point expansion."]}, "run_times": {"this_property": ["Our DFT code, r²SCAN+rVV10 single point with density of states (58 atoms, 72 k-points, 432-point k-mesh for the density of states): 6.0 min on 16 vCPUs (Intel Xeon)."]}}